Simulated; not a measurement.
{"formula": "K3Na(SeO3)2", "space_group": "P-3m1", "property": "band gap under pressure", "method": {"name": "r²SCAN, from cells of slightly less and more volume with the shape and atoms relaxed, at 0 K", "program": "dft", "known_error": "In our tests of r²SCAN on nine mostly stiff crystals without moments, the gap's dE/d ln V was on average 1.0 eV from the measured one and its dE/dP 7 meV per GPa, though a soft crystal's error per GPa can be many times that."}, "notes": ["The remaining notes are on the crystal's structure and ground state.", "The gap in r²SCAN is typically 20 to 30% too narrow, by our tests."], "caution": "Some of these results are doubtful; see the notes after them.", "values": {"gap_slope_with_pressure_meV_per_GPa": -11.7, "gap_slope_with_log_volume_eV": 0.38, "least_direct_gap_slope_with_log_volume_eV": -0.15, "hydrostatic_bulk_modulus_GPa": 32.7}, "structure": {"cell": {"a": 5.908, "c": 6.939}, "sites": [["K", "1a", 0, 0, 0], ["K", "2d", "1/3", "2/3", 0.3527], ["Na", "1b", 0, 0, 0.5], ["Se", "2d", "1/3", "2/3", 0.8188], ["O", "6i", 0.1838, 0.8162, 0.7147]], "relaxed_in": "r²SCAN", "starting_structure": "a calculated one, made by putting other elements into a structure from the Materials Project or the Crystallography Open Database and relaxing it with the learned potential PET-OMat"}, "ground_state": {"method": "r²SCAN", "program": "dft", "energy_above_hull_meV_per_atom": 1, "band_gap_eV": 4.6, "magnetic_order": "none"}, "notes_on_the_results": {"notes": ["With 2% less and more volume (steps of 0.02 in ln V), and the shape and atoms relaxed, the pressure changes by +0.69 and −0.62 GPa, which is a bulk modulus of 32.7 GPa. Each 1% of volume changes a by 0.26% and c by 0.48%.", "The r²SCAN gap changes by −9 meV when squeezed and by +6 meV when stretched, so dE/d ln V is 0.38 eV and dE/dP is −11.7 meV per GPa.", "The least direct gap changes by +2 meV when squeezed and by −4 meV when stretched, so its dE/d ln V is −0.15 eV and its dE/dP is 4.4 meV per GPa.", "A slope of under 1 eV in the volume is within the method's error, so even its sign is unsure.", "The remaining notes are on the crystal's structure and ground state.", "The crystal's relaxation began in space group P-3 with 12 atoms in the primitive cell, and ended within 0.03 Å of the higher symmetry of space group P-3m1."]}, "run_times": {"this_property": ["r²SCAN relaxation in a fixed cell, 5 runs (12 atoms, 192 k-points): from 5 s (1 step) to 18 s (4 steps) on 16 vCPUs, summing to 46 s.", "r²SCAN single point with band energies, 3 runs (12 atoms, 4×4×4 k-mesh): from 12 s (bands at 37 k-points) to 14 s (bands at 53 k-points) on 4 vCPUs (Intel Xeon), summing to 40 s.", "Together these used 15 vCPU-minutes."]}}